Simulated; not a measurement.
{"material": "amorphous SiO₂/largely crystalline HfO₂ with an oxide layer of 75% Pr and 25% Gd", "family": "dipole layers between amorphous silica and largely crystalline hafnia", "design": {"dopant": "Pr", "codopant": "Gd", "share": 25}, "added_cations_1e14_per_cm2": {"Gd": 1.81, "Pr": 5.44}, "method": "Learned potentials made this structure. NEP89 quenched the two films, and PET-MAD relaxed them, and then, with every mass set to 25 u, melted the middle of the stack at 5000 K, held it at 3200 K for 4.5 ps, cooled it to 1400 K in 9 ps and then to 100 K, and relaxed it. r²SCAN in VASP at 420 eV (PAW, Γ point, dipole correction) then relaxed it for up to 12 steps, towards 0.12 eV/Å. Atoms tagged 0 stayed where the potentials put them, and those tagged 2 moved as one body. A threshold shift is the vacuum step of a blank, which is the same stack with a layer of HfO₂, less this stack's. The learned potential is poor for open 4f shells, so it melted Y in place of Gd, and only the DFT relaxation tells the two apart. There Gd is trivalent, with its 4f electrons held in the core, so their levels are left out of the gap. The learned potential is poor for open 4f shells, so it melted La in place of Pr, and only the DFT relaxation tells the two apart. There Pr is trivalent, with its 4f electrons held in the core, so their levels are left out of the gap. Our DFT code has no PAW file of Eu, Gd or Yb with 4f in the core, so VASP calculated these cells. The undoped ones are our DFT code's.", "check_against_measurements": "This method missed its check: for six elements, differences between mean shifts were 0.32 V off, where 0.25 was allowed and predicting no change gives 0.44. That supports a large change's direction, and not its size. The other quantities are unchecked. Measured with Gd alone, in other stacks: about −0.35 V from a cap of unknown dose, though +0.11 V without the gate's silicon overlayer (Caraveo-Frescas et al., Applied Physics Letters, 2012). No measured shift was compared for Pr.", "limits": "There is no silicon channel, gate metal or fixed charge, and the layer was put at the interface by hand. The potentials have no explicit long-range electrostatics. PET-MAD's energies favour large dipoles more than r²SCAN's do, so it probably exaggerates differences between layers. The slab's free faces can set its gap. The melt's height is fixed by an assumed volume for each oxide, which the added thickness mostly repeats.", "note": "This is one small glass. Its step scatters from glass to glass by 0.6 to 1.2 V, depending on the layer, so only the mean of many is a prediction. A state's shares are of its weight inside VASP's PAW spheres, and another division would give other shares.", "caution": "Some of these results are doubtful; see the notes after them.", "zero_of_the_shifts": "The blank only adds HfO₂ to HfO₂, which should shift nothing, yet its vacuum step lies 0.26 ± 0.05 V from that of the stack with no layer, for an unknown cause. So the zero of these shifts is unsure by about that much, and those from the blank were mostly more negative than the measured ones.", "threshold_shift_of_all_cells_V": {"mean": -0.551, "standard_error": 0.065, "cells": 128, "mean_from_the_stack_with_no_layer": -0.287}, "r2SCAN": {"vacuum_step_hafnia_less_silica_eV": -1.67, "slab_gap_eV": 3.168, "highest_filled_state_shares": {"O": 0.95, "Si": 0.0, "Hf": 0.0, "Gd": 0.03, "Pr": 0.02}, "lowest_empty_state_shares": {"O": 0.23, "Si": 0.0, "Hf": 0.77, "Gd": 0.0, "Pr": 0.0}, "threshold_shift_V": 0.694, "largest_force_left_eV_per_angstrom": 0.151, "dopants": {"Gd": {"effective_coordination_number": 4.92, "oxygen_bond_angstrom": 2.284, "share_of_its_oxygens_on_Si": 0.5, "share_of_its_oxygens_on_Hf": 0.4}, "Pr": {"effective_coordination_number": 5.33, "oxygen_bond_angstrom": 2.386, "share_of_its_oxygens_on_Si": 0.37, "share_of_its_oxygens_on_Hf": 0.74}}, "Si_O_Si_bridges": 40, "oxygens_on_one_Si": 16, "O_O_bonds": 0}, "structure_from_the_learned_potentials": {"cell_angstrom": [10.5, 10.5, 30.0], "elements": "O O O O O O Si O Si Si Si O O O O O Si Si Si O O O O O O Si Si Si O O O Si O O O O Si O O O O Si O O O O Si Si O O Si Si O O Si O O O O O Si Si Si Si O O O Si O O O Si O O Hf O O Hf O Hf O O O Hf O Hf O O O O Hf O Hf Hf Hf Hf O O O O O O Hf O O O Hf O Hf O O O O Hf O O Hf Hf O O O Hf O O Hf O Hf O O O Hf Hf O O O Hf Hf O O O O Hf O O Gd O Pr Pr O O O Pr O O Pr O O O Gd O Pr O Pr O", "tags": "10111001101101000101001001100010000101111001000010001111001111100101010121112212222122111221211121121122211112112222121221122112211122122111222111111111111111111111", "positions_angstrom": [[8.318, 2.591, 10.224], [5.072, 6.774, 6.795], [5.782, 5.889, 10.153], [9.821, 4.73, 10.059], [9.547, 9.102, 12.142], [7.881, 7.636, 6.458], [1.552, 8.604, 6.8], [5.561, 8.324, 11.032], [4.217, 5.442, 10.087], [4.148, 9.952, 6.633], [7.601, 8.187, 16.714], [4.473, 8.505, 13.563], [2.979, 3.093, 6.702], [5.7, 2.345, 11.722], [3.766, 5.393, 8.525], [9.77, 1.144, 8.89], [4.413, 2.364, 6.934], [5.645, 8.827, 12.567], [8.202, 1.289, 9.293], [3.993, 3.962, 10.668], [1.189, 4.68, 8.284], [5.832, 3.13, 6.626], [1.589, 8.132, 12.188], [2.469, 7.542, 7.665], [9.342, 5.638, 5.737], [1.859, 6.577, 11.609], [5.688, 0.867, 11.069], [9.357, 4.074, 6.183], [6.7, 7.83, 8.649], [0.802, 9.751, 7.664], [3.382, 6.467, 11.032], [0.252, 5.694, 9.145], [4.373, 0.968, 6.085], [9.897, 6.681, 8.145], [2.63, 5.498, 6.202], [7.948, 7.317, 10.921], [3.447, 0.871, 9.087], [0.09, 2.684, 11.704], [0.702, 9.9, 10.289], [9.096, 6.704, 13.258], [7.153, 8.447, 13.147], [7.42, 2.819, 6.906], [1.883, 1.278, 8.904], [5.143, 4.602, 12.994], [0.444, 3.66, 6.096], [4.423, 2.023, 8.522], [1.805, 4.212, 6.827], [0.62, 0.262, 8.903], [5.991, 8.463, 16.921], [3.784, 10.035, 8.225], [9.432, 7.019, 6.604], [6.34, 7.835, 7.072], [5.836, 10.471, 12.444], [0.993, 6.618, 10.235], [6.516, 7.328, 10.166], [1.593, 5.594, 12.844], [8.34, 2.939, 5.497], [7.462, 1.465, 7.839], [2.455, 6.831, 15.229], [4.156, 0.585, 10.536], [4.501, 3.4, 12.109], [8.505, 7.859, 12.361], [1.377, 7.287, 19.088], [3.541, 6.37, 7.25], [8.438, 3.956, 7.582], [6.994, 0.462, 10.126], [2.795, 9.296, 5.928], [9.348, 3.544, 11.09], [5.598, 9.187, 6.508], [1.249, 10.49, 12.897], [0.24, 7.899, 6.061], [0.624, 9.447, 11.84], [7.852, 3.085, 22.484], [4.036, 4.744, 20.832], [9.248, 6.64, 19.549], [6.608, 10.1, 19.325], [7.851, 10.086, 22.485], [4.013, 1.331, 22.982], [8.053, 7.679, 18.21], [1.348, 6.58, 24.077], [7.895, 1.333, 24.442], [10.38, 6.582, 22.683], [10.379, 3.082, 22.685], [4.703, 3.05, 19.715], [2.642, 4.831, 24.453], [1.348, 3.08, 24.077], [10.245, 3.066, 18.449], [1.279, 0.841, 20.344], [8.324, 9.45, 16.045], [7.895, 4.833, 24.44], [6.602, 3.08, 24.071], [4.015, 8.508, 20.894], [9.265, 4.831, 22.969], [9.608, 2.908, 16.408], [4.18, 6.646, 20.181], [6.72, 0.611, 20.894], [0.202, 1.331, 24.497], [2.788, 3.066, 19.107], [7.832, 2.587, 17.541], [5.456, 1.33, 24.503], [8.86, 1.127, 20.677], [1.408, 8.762, 19.849], [1.348, 10.08, 24.077], [0.201, 4.832, 24.499], [2.602, 6.584, 22.496], [8.161, 5.125, 18.544], [10.2, 10.144, 19.975], [4.933, 1.732, 18.145], [8.395, 3.266, 19.375], [10.378, 10.08, 22.686], [1.038, 3.057, 15.58], [4.423, 1.138, 20.832], [5.126, 10.081, 22.69], [6.602, 6.58, 24.071], [2.643, 1.334, 24.454], [5.455, 8.33, 24.502], [5.371, 10.2, 17.754], [9.265, 1.331, 22.97], [9.317, 8.374, 20.701], [2.6, 3.085, 22.494], [7.853, 6.584, 22.484], [5.841, 2.854, 16.575], [3.49, 10.071, 18.384], [2.643, 8.333, 24.451], [4.015, 8.33, 22.98], [5.636, 4.168, 18.344], [6.563, 5.888, 17.588], [5.455, 4.83, 24.502], [7.894, 8.332, 24.439], [8.491, 4.084, 12.326], [2.908, 10.161, 20.289], [10.372, 10.008, 16.111], [0.201, 8.329, 24.499], [5.126, 3.08, 22.69], [3.938, 2.961, 15.921], [6.602, 10.079, 24.072], [9.266, 8.33, 22.969], [7.071, 2.721, 14.924], [10.228, 10.407, 18.066], [0.129, 7.307, 18.052], [5.127, 6.58, 22.688], [4.013, 4.83, 22.981], [2.6, 10.087, 22.495], [9.276, 4.667, 20.729], [2.45, 8.838, 14.385], [5.804, 0.676, 16.06], [7.354, 0.589, 14.424], [3.543, 4.917, 14.68], [2.872, 6.836, 18.72], [1.827, 10.492, 15.792], [7.649, 6.774, 15.928], [2.481, 1.81, 17.149], [9.616, 1.177, 15.246], [3.24, 2.844, 12.972], [1.162, 3.752, 20.443], [0.757, 6.127, 20.067], [5.752, 4.93, 15.96], [6.671, 2.464, 20.208], [1.205, 2.149, 13.372], [5.75, 6.738, 19.187], [0.179, 6.247, 14.9], [9.187, 4.546, 15.554], [7.362, 4.97, 13.972], [0.265, 8.5, 14.934]]}, "structure_after_r2SCAN": {"cell_angstrom": [10.5, 10.5, 30.0], "elements": "O O O O O O Si O Si Si Si O O O O O Si Si Si O O O O O O Si Si Si O O O Si O O O O Si O O O O Si O O O O Si Si O O Si Si O O Si O O O O O Si Si Si Si O O O Si O O O Si O O Hf O O Hf O Hf O O O Hf O Hf O O O O Hf O Hf Hf Hf Hf O O O O O O Hf O O O Hf O Hf O O O O Hf O O Hf Hf O O O Hf O O Hf O Hf O O O Hf Hf O O O Hf Hf O O O O Hf O O Gd O Pr Pr O O O Pr O O Pr O O O Gd O Pr O Pr O", "tags": "10111001101101000101001001100010000101111001000010001111001111100101010121112212222122111221211121121122211112112222121221122112211122122111222111111111111111111111", "positions_angstrom": [[8.312, 2.586, 10.227], [5.072, 6.774, 6.795], [5.865, 5.86, 10.103], [9.77, 4.764, 10.041], [9.597, 9.237, 12.044], [7.881, 7.636, 6.458], [1.552, 8.604, 6.8], [5.641, 8.282, 11.012], [4.299, 5.411, 10.058], [4.148, 9.952, 6.633], [7.799, 8.67, 16.325], [4.612, 8.253, 13.529], [2.979, 3.093, 6.702], [5.8, 2.243, 11.83], [3.766, 5.393, 8.525], [9.77, 1.144, 8.89], [4.413, 2.364, 6.934], [5.764, 8.726, 12.563], [8.202, 1.289, 9.293], [4.183, 3.907, 10.609], [1.189, 4.68, 8.284], [5.832, 3.13, 6.626], [1.671, 8.202, 12.116], [2.469, 7.542, 7.665], [9.342, 5.638, 5.737], [1.924, 6.63, 11.583], [5.7, 0.794, 11.081], [9.357, 4.074, 6.183], [6.7, 7.83, 8.649], [0.802, 9.751, 7.664], [3.445, 6.419, 11.015], [0.252, 5.694, 9.145], [4.373, 0.968, 6.085], [9.897, 6.681, 8.145], [2.63, 5.498, 6.202], [8.065, 7.32, 10.827], [3.447, 0.871, 9.087], [0.207, 2.712, 11.53], [0.762, 9.839, 10.21], [9.389, 6.789, 13.056], [7.279, 8.322, 13.057], [7.42, 2.819, 6.906], [1.883, 1.278, 8.904], [5.394, 4.68, 12.84], [0.444, 3.66, 6.096], [4.423, 2.023, 8.522], [1.805, 4.212, 6.827], [0.62, 0.262, 8.903], [6.178, 8.877, 16.573], [3.784, 10.035, 8.225], [9.432, 7.019, 6.604], [6.34, 7.835, 7.072], [5.866, 10.377, 12.45], [1.019, 6.593, 10.241], [6.593, 7.297, 10.142], [1.721, 5.7, 12.876], [8.34, 2.939, 5.497], [7.462, 1.465, 7.839], [2.544, 7.15, 15.193], [4.171, 0.584, 10.543], [4.674, 3.438, 12.092], [8.659, 7.921, 12.231], [1.585, 7.707, 18.59], [3.541, 6.37, 7.25], [8.438, 3.956, 7.582], [7.018, 0.435, 10.144], [2.795, 9.296, 5.928], [9.39, 3.532, 11.056], [5.598, 9.187, 6.508], [1.352, 10.62, 12.73], [0.24, 7.899, 6.061], [0.699, 9.516, 11.776], [8.019, 3.554, 22.017], [4.226, 5.217, 20.409], [9.449, 7.102, 19.135], [6.795, 10.574, 18.861], [8.018, 10.555, 22.018], [4.18, 1.8, 22.515], [8.317, 8.229, 17.826], [1.515, 7.049, 23.61], [8.062, 1.802, 23.975], [10.547, 7.051, 22.216], [10.546, 3.551, 22.218], [4.857, 3.501, 19.347], [2.809, 5.3, 23.986], [1.515, 3.549, 23.61], [10.322, 3.513, 18.195], [1.444, 1.272, 19.88], [8.417, 9.957, 15.587], [8.062, 5.302, 23.973], [6.769, 3.549, 23.604], [4.166, 8.978, 20.45], [9.432, 5.3, 22.502], [9.659, 3.26, 16.141], [4.386, 7.109, 19.78], [6.881, 1.032, 20.446], [0.369, 1.8, 24.03], [2.963, 3.495, 18.736], [7.945, 2.971, 17.329], [5.622, 1.799, 24.036], [9.023, 1.581, 20.261], [1.571, 9.218, 19.29], [1.515, 10.549, 23.61], [0.368, 5.301, 24.032], [2.768, 7.053, 22.029], [8.32, 5.634, 18.191], [10.361, 10.616, 19.53], [5.125, 2.181, 17.797], [8.486, 3.769, 19.075], [10.545, 10.549, 22.219], [1.108, 3.439, 15.481], [4.544, 1.573, 20.4], [5.293, 10.55, 22.223], [6.769, 7.049, 23.604], [2.81, 1.803, 23.987], [5.622, 8.799, 24.035], [5.561, 10.676, 17.296], [9.432, 1.8, 22.503], [9.532, 8.846, 20.278], [2.767, 3.554, 22.027], [8.02, 7.054, 22.017], [6.001, 3.337, 16.298], [3.676, 10.548, 17.915], [2.81, 8.802, 23.984], [4.181, 8.799, 22.513], [5.844, 4.652, 18.041], [6.742, 6.404, 17.239], [5.622, 5.3, 24.035], [8.061, 8.801, 23.972], [8.571, 3.927, 12.374], [3.07, 10.6, 19.816], [10.475, 10.464, 15.697], [0.368, 8.798, 24.032], [5.293, 3.55, 22.223], [4.111, 3.508, 15.675], [6.769, 10.548, 23.605], [9.433, 8.8, 22.502], [7.366, 3.203, 14.812], [10.322, 10.905, 17.625], [0.337, 7.631, 17.545], [5.294, 7.049, 22.221], [4.18, 5.299, 22.514], [2.767, 10.556, 22.028], [9.444, 5.19, 20.35], [2.614, 9.099, 14.244], [5.928, 1.156, 15.624], [7.52, 1.21, 13.937], [3.751, 5.383, 14.396], [3.108, 7.283, 18.302], [1.912, 10.992, 15.397], [7.902, 7.223, 15.608], [2.667, 2.254, 16.803], [9.761, 1.626, 14.774], [3.384, 2.982, 12.946], [1.276, 4.201, 19.998], [0.957, 6.582, 19.611], [5.949, 5.404, 15.649], [6.789, 2.889, 19.865], [1.295, 2.313, 13.312], [5.991, 7.248, 18.868], [0.314, 6.58, 14.929], [9.264, 4.953, 15.448], [7.553, 5.335, 13.783], [0.405, 8.838, 14.747]]}, "notes_on_the_results": {"known_limit": "Where our DFT code holds a lanthanide's 4f shell in the core, it uses pslibrary's PAW files with an added f projector. That projector was set by agreement with VASP, so a repeat in VASP isn't wholly independent. "}, "run_times": ["melt and quench of 2 cells with the learned potential PET-MAD, 64 runs (164 atoms): 1,934 to 5,823 s each on 4 vCPUs (AMD EPYC, Intel Xeon).", "r²SCAN relaxation in VASP, 128 runs (164 atoms): 898 to 4,539 s each on 16 vCPUs (AMD EPYC, Intel Xeon).", "HSE06 single point in VASP, 4 runs (164 atoms): 1,324 to 2,390 s each on 16 vCPUs (AMD EPYC, Intel Xeon)."]}